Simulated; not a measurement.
{"formula": "GaN", "space_group": "F-43m", "property": "the optical frequencies, with the atoms that move in each", "method": {"name": "lattice dynamics at Γ, starting from the crystal as relaxed in optB86b-vdW", "program": "VASP 6.6.1", "run_in": "optB86b-vdW", "as_run": ["VASP calculated the vibrations at Γ from displacements in optB86b-vdW, for the relaxed crystal."], "in_general": "The harmonic frequencies at the zone centre of the primitive cell are calculated in the ground state's own method and magnetic order, for a metal or an insulator. They leave out the longitudinal shift, anharmonicity and the rest of the zone, so they can't show that a crystal is stable. Against 15 or more crystals' measurements, r²SCAN's and HSE06's highest frequency was typically 2 or 3% off, more if soft. Our DFT code gives the force constants, or VASP the forces on displaced atoms, from which our own scripts take them. The scripts impose the crystal's symmetry and the acoustic sum rule, and find the modes."}, "notes": ["VASP calculated the vibrations at Γ from displacements in optB86b-vdW, for the relaxed crystal."], "structure": {"cell": {"a": 4.528}, "sites": [["Ga", "4a", 0, 0, 0], ["N", "4c", 0.25, 0.25, 0.25]], "relaxed_in": "optB86b-vdW", "starting_structure": "a calculated one from the Open Quantum Materials Database"}, "values": {"lowest_optical_vibration_at_Γ_in_cm⁻¹": 529, "highest_vibration_at_Γ_without_the_longitudinal_shift_in_cm⁻¹": 529}, "notes_on_the_results": {"notes": ["Optical vibrations at Γ in cm⁻¹: 529 (×3). Its kinetic energy is 83% N and 17% Ga. In a polar crystal these are the transverse frequencies.", "Each element's frequency in cm⁻¹, if one of its atoms moved in every primitive cell, all in step, with the other atoms held, as a root mean square over sites and directions: Ga 216 and N 483. That leaves out the forces between an atom and its own copies, the nearest 3.2 Å away, so an atom that moved alone could be far faster. The root mean square of all the frequencies at Γ, with the three acoustic ones as zero, is 374 cm⁻¹."]}, "run_times": {"this_calculation": ["VASP, optB86b-vdW forces in one displaced cell for Γ phonons, 2 runs (2 atoms, 9×9×9 k-mesh): 33 to 34 s each on 16 vCPUs."]}}